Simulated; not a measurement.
{"formula": "CoBr2", "space_group": "P-3m1", "property": "a calculation that gave no result", "of": "relaxed structure and ground state", "method": {"name": "OFR2", "program": "VASP 6.6.1", "in_general": "The crystal is relaxed with density functional theory in VASP, a plane-wave PAW code, using OFR2, a meta-GGA functional that takes the density's Laplacian in place of the orbitals' kinetic energy, with spin. DFT starts from a learned potential's guess (PET-MAD or PET-OMat) where that lies near the starting structure, and from the starting structure too where the guess goes far. A few collinear magnetic orders are tried wherever a moment survives, and the relaxation keeps the starting symmetry unless such an order lowers it. All this is at 0 K, for perfectly ordered crystals, without zero-point energy, spin–orbit coupling, a Hubbard U or long-range dispersion forces. VASP gives the energies, forces and stresses, and our own optimiser moves the atoms and the cell, with the stress corrected for the finite cutoff. In our tests 14 of 17 magnets with up to four atoms gave a result, for 4 to 38 core-hours each, and most larger ones hadn't after three hours on 16 CPUs. Its stress missed its energy's slope by enough to move the volumes of elemental H, Mn and Fe by 4 to 5%, and its forces on Zr were noisy by up to 0.08 eV/Å. Two elements that it doesn't take here converged in it to energies that seem too low by over 0.1 eV per atom, and a compound could do the same."}, "notes": ["Its times may leave out other runs that it had begun."], "structure": {"relaxed_in": null, "starting_structure": "a calculated one from the Materials Project", "before_relaxation": {"space_group": "P-3m1", "cell": {"a": 3.743, "c": 6.413}, "sites": [["Co", "1a", 0, 0, 0], ["Br", "2d", "1/3", "2/3", 0.222]]}}, "notes_on_the_results": {"notes": ["The electrons settled in another state when the bands were calculated."]}, "run_times": {"this_calculation": ["VASP, OFR2 single point, 9 runs: from 30 s (3 atoms, 144 k-points, light settings) to 5.5 min (6 atoms, 72 k-points, spin-polarised, light settings) on 4 vCPUs, summing to 26 min.", "VASP, OFR2 single point, 5 runs (spin-polarised): from 3.4 min (12 atoms, 48 k-points, light settings) to 18 min (6 atoms, 135 k-points) on 16 vCPUs (Intel Xeon), summing to 46 min.", "The learned potential PET-OMat, finite-difference Hessian to precondition DFT's relaxation, 8 runs: from 7 s (3 atoms) to 13 s (6 atoms) on 4 vCPUs, summing to 68 s.", "VASP, OFR2 relaxation, 9 runs (spin-polarised): from 8.2 min (3 atoms, 75 k-points, 7 steps) to 2.9 h (6 atoms, 256 k-points, 10 steps) on 16 vCPUs, summing to 14 h.", "VASP, OFR2 relaxation (12 atoms, 72 k-points, spin-polarised, 10 steps): 92 min on 32 vCPUs (Intel Xeon).", "VASP, OFR2 single point with band energies, 3 runs (3 atoms, 196 k-points, bands at 231 k-points, spin-polarised): 1.8 to 2.1 min each on 16 vCPUs (Intel Xeon), summing to 5.8 min.", "Together these used 286 vCPU-hours."]}}